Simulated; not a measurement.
{"formula": "Zr6Ru7Al16", "space_group": "Fm-3m", "property": "relaxed structure and formation energy", "method": {"name": "r²SCAN", "program": "dft", "known_error": "On alloys and other crystals with few anions or none in our tests, it missed measured formation enthalpies by 0.05 eV per atom and volumes by 1.5% on average. Its competing phases and elements may have used one too. Put on one zero, their energies agreed within 0.13 meV per atom in nine of ten, but about one magnetic run in fifty ended in another state."}, "notes": ["A learned potential took the relaxation's first steps, and DFT finished it. No distortion of lower symmetry was looked for, except any that an order of spins or orbitals brings, so the crystal may be unstable against one.", "The hull is built from a list of measured and predicted phases of these elements, in the same method. Most of those were relaxed by a learned potential and then loosely by DFT, which in a few left the potential's cell as it was.", "In our tests the cohesive energies of 22 transition metals missed by 0.4 eV per atom on average, and a compound carries its elements' errors in proportion.", "The states at the Fermi level are averaged over about 0.1 eV.", "A label such as Ru1 counts that element's sites, in the structure's order.", "The formation energy is relative to ω-Zr (lower in r²SCAN than its usual form), hcp Ru and fcc Al.", "Our list of phases has no other structure of this formula, so none was compared."], "caution": "Some of these results are doubtful; see the notes after them.", "values": {"formation_energy_eV_per_atom": -0.703, "energy_above_hull_meV_per_atom": 23, "cohesive_energy_eV_per_atom": 5.38, "band_gap_eV": 0.0, "states_at_fermi_level_per_eV_per_atom": 0.53, "unenhanced_sommerfeld_coefficient_mJ_per_K2_per_mol_of_atoms": 1.26, "density_g_per_cm3": 6.03, "volume_Å3_per_atom": 16.01, "magnetic_order": "antiferromagnetic", "kind_of_order_is_decided_in_this_method": true, "net_moment_μB_per_formula_unit": 0.0, "dimensions_of_bonding": 3, "is_polar": false, "nearest_neighbours_Å": {"Ru–Al": 2.51, "Zr–Al": 2.91}, "neighbours": {"Zr": "8 Al (4 at 2.91 and 4 at 2.99 Å), 4 Ru at 3.12 Å and 4 Zr at 3.58 Å", "Ru1": "8 Al at 2.54 Å [cube]", "Ru2": "8 Al (4 at 2.51 and 4 at 2.70 Å) and 4 Zr at 3.12 Å [icosahedron]", "Al1": "4 Ru (1 at 2.54 and 3 at 2.70 Å), 6 Al (3 at 2.77 and 3 at 2.94 Å) and 3 Zr at 2.99 Å", "Al2": "3 Ru at 2.51 Å, 6 Al (3 at 2.77 and 3 at 2.97 Å) and 3 Zr at 2.91 Å [icosahedron]"}, "lowest_mixture_of_other_formulas": [{"formula": "Zr6Ru5Al7", "space_group": "P6_3/mcm", "share_of_atoms": 0.414, "formation_energy_eV_per_atom": -0.745, "structure_is_by_analogy": true}, {"formula": "RuAl2", "space_group": "Fddd", "share_of_atoms": 0.379, "formation_energy_eV_per_atom": -0.769, "structure_is_from": "the Materials Project"}, {"formula": "ZrAl2", "space_group": "P6_3/mmc", "share_of_atoms": 0.207, "formation_energy_eV_per_atom": -0.607, "structure_is_from": "the Materials Project"}], "energy_above_that_mixture_meV_per_atom": 23}, "structure": {"cell": {"a": 12.293}, "sites": [["Zr", "24e", 0.2943, 0, 0], ["Ru", "4a", 0, 0, 0], ["Ru", "24d", 0, 0.25, 0.25], ["Al", "32f", 0.1194, 0.1194, 0.1194], ["Al", "32f", 0.3353, 0.3353, 0.3353]], "relaxed_in": "r²SCAN", "before_relaxation": {"source": "a calculated one from the Materials Project", "space_group": "Fm-3m", "cell": {"a": 12.293}, "sites": [["Zr", "24e", 0.2934, 0, 0], ["Ru", "4a", 0, 0, 0], ["Ru", "24d", 0, 0.25, 0.25], ["Al", "32f", 0.1195, 0.1195, 0.1195], ["Al", "32f", 0.3355, 0.3355, 0.3355]]}}, "notes_on_the_results": {"notes": ["The relaxed crystal is itself among the listed phases, one from the Materials Project, and the Materials Project or the COD lists a sample in its space group.", "Only some starts reach its moments, and DFT often gives such a metal moments that the real one lacks, so this one's may not be real.", "In its magnetic order, a distortion strains the crystal by up to 0.4% and shifts atoms by up to 0.03 Å, which is averaged out in the structure that is given."]}, "run_times": {"relaxation_and_ground_state": ["The learned potential PET-MAD, first guess at the structure, which DFT may not use (29 atoms): 14 s on 4 vCPUs (Intel Xeon).", "r²SCAN single point, 5 runs (29 atoms): from 9 s (4×4×4 k-mesh, light settings) to 25 s (4×4×4 k-mesh, spin-polarised, light settings) on 4 vCPUs (AMD EPYC), summing to 97 s.", "r²SCAN single point, 10 runs: from 10 s (29 atoms, 6×6×6 k-mesh) to 80 s (58 atoms, 108 k-points, spin-polarised) on 16 vCPUs (AMD EPYC), summing to 5.1 min.", "r²SCAN relaxation, 3 runs (spin-polarised, 4 steps): from 21 s (29 atoms, 5×5×5 k-mesh) to 2.6 min (58 atoms, 108 k-points) on 16 vCPUs (AMD EPYC), summing to 3.3 min.", "r²SCAN single point with band energies (58 atoms, 108 k-points, bands at 39 k-points, spin-polarised): 3.1 min on 16 vCPUs (Intel Xeon).", "Together these used 3.2 vCPU-hours."]}}